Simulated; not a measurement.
{"formula": "SrMn2S4", "space_group": "Fdd2", "property": "effective masses", "method": {"name": "r²SCAN without spin–orbit coupling or phonons, as the bare bands' conductivity masses, averaged over each edge's carriers at 300 K", "program": "The DFT code and BoltzTraP2 26.3.1", "known_error": "We have no test on magnets, whose masses depend strongly on the functional."}, "notes": ["A carrier's mass is the harmonic mean over directions.", "The distance to the next band is the least at one k-point, among the states within 0.1 eV of the edge.", "The moments are held in their order, which a real crystal may have lost at 300 K. Another order, even of nearly the same energy, can halve or double a heavy mass.", "Coordinates of k are in the reciprocal axes of the conventional cell.", "The remaining notes are on the crystal's structure and ground state.", "r²SCAN can choose the wrong magnetic order, or give one to a crystal that really has none."], "caution": "Some of these results are doubtful; see the notes after them.", "values": {"electron_mass_mₑ": 0.54, "electron_masses_by_direction_mₑ": {"along c": 0.29, "along a": 0.85, "along b": 1.1}, "electron_density_of_states_mass_mₑ": 0.61, "effective_density_of_conduction_states_at_300_K_per_cm3": 1.2e+19, "conduction_bottom_at": "zone-boundary point k = (1, 0, 0)", "distance_to_the_next_conduction_band_of_its_spin_eV": 0.32, "hole_mass_mₑ": 1.5, "hole_masses_by_direction_mₑ": {"along c": 1.2, "along b": 1.6, "along a": 1.9}, "hole_density_of_states_mass_mₑ": 1.7, "effective_density_of_valence_states_at_300_K_per_cm3": 5.5e+19, "valence_top_at": "Γ", "distance_to_the_next_valence_band_of_its_spin_eV": 0.11}, "structure": {"cell": {"a": 11.177, "b": 14.021, "c": 7.877}, "sites": [["Sr", "8a", 0, 0, 0], ["Mn", "16b", 0.0977, 0.0984, 0.5883], ["S", "16b", 0.0503, 0.1249, 0.305], ["S", "16b", 0.111, 0.4172, 0.1168]], "relaxed_in": "r²SCAN", "starting_structure": "a calculated one from the Alexandria database"}, "ground_state": {"method": "r²SCAN", "program": "dft", "energy_above_hull_meV_per_atom": 40, "magnetic_order": "antiferromagnetic"}, "notes_on_the_results": {"notes": ["The gap of these bands, 0.58 eV, is well under HSE06's, 1.03, but HSE06 can overstate the gaps of such compounds, so either may be the nearer.", "The real crystal may be a metal, without these band edges.", "The remaining notes are on the crystal's structure and ground state.", "Without a U, the gap in r²SCAN of a compound with moments on an open d shell can be several times too narrow."]}, "run_times": {"this_property": ["r²SCAN single point with band energies, 6 runs (14 atoms, 144 k-points, spin-polarised): from 29 s (bands at 26 k-points) to 68 s (bands at 320 k-points) on 16 vCPUs (AMD EPYC), summing to 5.4 min.", "BoltzTraP2, band interpolation and Boltzmann transport (14 atoms, 10 bands, 600 irreducible k-points): 38 s on 4 vCPUs (Intel Xeon).", "Together these used 89 vCPU-minutes."]}}